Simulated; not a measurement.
{"formula": "Ru2Ge3", "space_group": "P-4c2", "property": "relaxed structure and ground state", "method": {"name": "vdW-DF2", "program": "VASP 6.6.1", "in_general": "The crystal is relaxed with density functional theory in VASP, a plane-wave PAW code, using vdW-DF2, a nonlocal van der Waals functional, with spin. DFT starts from a learned potential's guess (PET-MAD or PET-OMat) where that lies near the starting structure, and from the starting structure too where the guess goes far. A few collinear magnetic orders are tried wherever a moment survives, and the relaxation keeps the starting symmetry unless such an order lowers it. All this is at 0 K, for perfectly ordered crystals, without zero-point energy, spin–orbit coupling or a Hubbard U. VASP gives the energies, forces and stresses, and our own optimiser moves the atoms and the cell, with the stress corrected for the finite cutoff."}, "structure": {"cell": {"a": 5.956, "c": 9.763}, "sites": [["Ru", "2a", 0, 0, 0.25], ["Ru", "2d", 0.5, 0.5, 0], ["Ru", "4i", 0, 0.5, 0.118], ["Ge", "4e", 0.3223, 0.3223, 0.25], ["Ge", "8j", 0.1573, 0.2761, 0.9164]], "relaxed_in": "vdW-DF2", "starting_structure": "a calculated one from the Materials Project", "before_relaxation": {"space_group": "P-4c2", "cell": {"a": 5.739, "c": 9.28}, "sites": [["Ru", "2a", 0, 0, 0.25], ["Ru", "2d", 0.5, 0.5, 0], ["Ru", "4i", 0, 0.5, 0.1235], ["Ge", "4e", 0.3267, 0.3267, 0.25], ["Ge", "8j", 0.1515, 0.2824, 0.9144]]}}, "values": {"volume_Å3_per_atom": 17.32, "density_g_per_cm3": 8.06, "formation_energy_eV_per_atom": -0.113, "band_gap_eV": 0.42, "least_direct_gap_eV": 0.42, "magnetic_order": "none"}, "notes_on_the_results": {"notes": ["Relaxed Ru₂Ge₃: space group P-4c2, 20 atoms in the primitive cell, 17.32 Å³ per atom, 8.06 g/cm³", "Neighbours: Ru1 has 6 Ge (4 at 2.49 and 2 at 2.71 Å) [octahedron, angles 78 to 102°]. Ru2 has 8 Ge (4 at 2.57 and 4 at 2.86 Å) and 4 Ru at 3.19 Å. Ru3 has 6 Ge (2 at 2.54, 2 at 2.56 and 2 at 2.64 Å) and 4 Ru (2 at 3.19 and 2 at 3.25 Å). Ge1 has 5 Ru (2 at 2.54, 1 at 2.71 and 2 at 2.86 Å) and 3 Ge (1 at 2.99 and 2 at 3.05 Å). Ge2 has 4 Ru at 2.49 to 2.64 Å.", "Formation energy: −0.113 eV per atom, from hcp Ru (space group P6_3/mmc) and Ge (space group Fd-3m).", "Magnetism: no moments survive from a start with parallel spins.", "Band gap (vdW-DF2): 0.42 eV, direct, at Γ."]}, "run_times": {"this_calculation": ["VASP, vdW-DF2 single point, 3 runs (20 atoms): from 89 s (18 k-points, spin-polarised, light settings) to 2.5 min (64 k-points) on 32 vCPUs (AMD EPYC), summing to 6.4 min.", "The learned potential PET-OMat, finite-difference Hessian to precondition DFT's relaxation (20 atoms): 12 s on 4 vCPUs (AMD EPYC).", "VASP, vdW-DF2 relaxation (20 atoms, 36 k-points, 4 steps): 4.4 min on 32 vCPUs (AMD EPYC).", "VASP, vdW-DF2 single point with band energies (20 atoms, 64 k-points, bands at 66 k-points): 10 min on 32 vCPUs (Intel Xeon).", "Together these used 11 vCPU-hours."]}}